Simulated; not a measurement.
{"conductor": "Ru (hcp)", "boundary": "(11-23)[1-100] symmetric tilt boundary", "disorientation_deg": 87, "guest": "P", "series": ["The resistance that guests add to the (11-23)[1-100] symmetric tilt boundary of Ru (hcp)", "The resistance that P adds to conductors' grain boundaries"], "method": "Landauer transmission at zero bias between two semi-infinite perfect crystals, from plane-wave PAW DFT in our DFT code, in r²SCAN, PBEsol and LAK (the meta-GGA of Lebeda, Aschebrock and Kümmel), all on one structure. The junction's potential comes from a slab of 101 atoms, with about 15 Å or more of each crystal, k-points that span 38 Å or more, a Gaussian smearing of 0.1 eV and no search for lower electronic states. Each crystal's potential comes from a bulk run of its own. The plane waves fade out smoothly around 450 eV in r²SCAN, 360 eV in PBEsol and 570 eV in LAK. The conductance per area, G, is averaged over the electrons' energies at 300 K, with the atoms at rest, and is summed over 482 inequivalent k-points in r²SCAN, which the program refined. With G₁ and G₂ the perfect crystals' ballistic conductances, the specific resistance is 1/G − (1/G₁ + 1/G₂)/2, a formula that takes the arriving electrons' directions to be randomised. 1 fΩ m² is 10⁻¹⁵ Ω m². Those sizes and methods are of the cell with 3.63 guests per nm². The clean boundary has the same cutoffs, in its own repeat.", "structure_found_by": "The clean boundary is flat, ordered and at 0 K. 1,621 trials on interatomic potentials, ranked by the learned potential PET-MAD, proposed its forms. r²SCAN relaxed the best in a periodic bicrystal, whose boundaries are about 13 Å apart, and this is the lowest that ended soundly, or the simplest that ties with it. It was then set between two perfect crystals at r²SCAN's lattice, which were held at the offset of that bicrystal's grains, and r²SCAN relaxed the 19 Å between them again, in a slab with about 7 Å or more of each. At 1.21 guests per nm², a learned potential proposed the guest's sites, r²SCAN relaxed 9 of them, and the lowest sound one was taken. Each denser cell starts from that site in a smaller repeat, with no new search, so it needn't be the lowest form at its coverage, and whether it would form wasn't calculated. Every cell was relaxed as a bicrystal with guests at one of its two boundaries, whose grains could part and slide, and then between perfect crystals as the clean one was. The guests are an ordered array, and not a random one. The dilute guest had no moment over 0.1 μB, so no cell has spin.", "tests": "On 15 ordered grain boundaries in 11 conductors, 25 Å of each crystal in the slab changed the resistance by at most 0.5%. Relaxing a region about 10 Å thicker around each of those boundaries changed its resistance by at most 2%. As a second code, SIESTA with TBtrans repeated 200 of our smaller ordered boundaries in PBEsol, on the same structures and by the same formula. Of those, 95 had a guest, and 183 were drawn at random. It gave no result on 2 more. Our DFT code's whole resistance differed from SIESTA's by a median 1.3%, and by at most 20%. In seven null tests, in which the guest was the host's own atom in a shaken supercell, the resistance came within 1.5% of the clean boundary's, and our margin for a real change is twice that. Without the refined run, what the guests add in the main method moved by a median 0.2% of the clean boundary's resistance, and by at most 3%, in 51 cells of 19 cases. A null test at copper's coherent twin was then 3.6% off, so without that run the margin is 7% at a boundary that reflects under a tenth.", "lab_check": "We found no usable measurement of what a known amount of an impurity adds to a boundary's resistance. On elemental metals' clean boundaries this method missed its lab check, as in earlier studies, since real polycrystals resisted up to several times as much.", "the_dilute_site": {"about": "In r²SCAN, PBEsol and RPBE, on r²SCAN's structures, scaled to each method's lattice, at a fixed length and at 0 K. A negative energy favours the boundary over the guest's lowest site in the bulk. In 20 tests, twice the area moved such an energy by about 0.04 eV on average (3 to 6% of the mean size), and by 0.2 eV at most. The lab check above isn't of these energies.", "sort": "in place of Ru", "distance_from_the_boundary's_plane_A": 0.8, "segregation_energy_eV": {"r²SCAN": -1.71, "PBEsol": -1.69, "RPBE": -1.61}}, "by_coverage": [{"guests_per_nm2": 1.21, "guests'_spacing_along_their_rows_and_between_those_A": [9.2, 9.0], "doubts": ["Some of these results are doubtful; see the notes after them."], "results": {"r²SCAN": {"specific_resistance_fOhm_m2": 0.678, "conductance_per_fOhm_m2": 0.7989, "perfect_crystal's_ballistic_conductance_per_fOhm_m2": 1.74, "percent_of_channels_reflected": 54.2, "program's_estimate_of_the_k_sum's_error_in_the_conductance_percent": 0.8}, "PBEsol": {"specific_resistance_fOhm_m2": 0.678, "conductance_per_fOhm_m2": 0.7957, "perfect_crystal's_ballistic_conductance_per_fOhm_m2": 1.73, "percent_of_channels_reflected": 54.0, "program's_estimate_of_the_k_sum's_error_in_the_conductance_percent": 0.8}, "LAK": {"specific_resistance_fOhm_m2": 0.685, "conductance_per_fOhm_m2": 0.7955, "perfect_crystal's_ballistic_conductance_per_fOhm_m2": 1.75, "percent_of_channels_reflected": 54.5, "program's_estimate_of_the_k_sum's_error_in_the_conductance_percent": 0.7}}, "clean_boundary's_specific_resistance_fOhm_m2": {"r²SCAN": 0.649, "PBEsol": 0.648, "LAK": 0.657}, "added_resistance_fOhm_m2": {"r²SCAN": 0.029, "PBEsol": 0.031, "LAK": 0.029}, "added_as_percent_of_the_clean": {"r²SCAN": 4, "PBEsol": 5, "LAK": 4}, "agreement": "All 3 methods with a value have it raise the resistance, by 4% to 5%.", "in_r²SCAN": {"guest's_neighbours_within_1.25_times_its_shortest_bonds_A": {"Ru": [2.4, 2.41, 2.44, 2.44, 2.47, 2.55, 2.64, 2.79, 2.85]}, "widening_over_the_clean_boundary_A": -0.03, "grains'_slide_from_the_start_A": 0.24, "largest_change_in_a_distance_under_3.5_A_from_the_start_A": 0.19, "guest's_Bader_charge_e": -0.27}, "notes_on_the_results": {"doubts": ["In r²SCAN and PBEsol and LAK this cell or the clean one lacks the second, refined self-consistent run, so their difference is less sure.", "In the transmission's longer slab r²SCAN leaves a force of 0.13 eV/Å on a relaxed atom."]}}, {"guests_per_nm2": 3.63, "guests'_spacing_along_their_rows_and_between_those_A": [4.7, 5.9], "doubts": ["Some of these results are doubtful; see the notes after them."], "results": {"r²SCAN": {"specific_resistance_fOhm_m2": 0.86, "conductance_per_fOhm_m2": 0.6973, "perfect_crystal's_ballistic_conductance_per_fOhm_m2": 1.74, "percent_of_channels_reflected": 59.9, "program's_estimate_of_the_k_sum's_error_in_the_conductance_percent": 0.8}, "PBEsol": {"specific_resistance_fOhm_m2": 0.862, "conductance_per_fOhm_m2": 0.6947, "perfect_crystal's_ballistic_conductance_per_fOhm_m2": 1.73, "percent_of_channels_reflected": 59.9, "program's_estimate_of_the_k_sum's_error_in_the_conductance_percent": 0.8}, "LAK": {"specific_resistance_fOhm_m2": 0.866, "conductance_per_fOhm_m2": 0.6953, "perfect_crystal's_ballistic_conductance_per_fOhm_m2": 1.75, "percent_of_channels_reflected": 60.2, "program's_estimate_of_the_k_sum's_error_in_the_conductance_percent": 0.8}}, "clean_boundary's_specific_resistance_fOhm_m2": {"r²SCAN": 0.649, "PBEsol": 0.648, "LAK": 0.657}, "added_resistance_fOhm_m2": {"r²SCAN": 0.21, "PBEsol": 0.214, "LAK": 0.209}, "added_as_percent_of_the_clean": {"r²SCAN": 32, "PBEsol": 33, "LAK": 32}, "agreement": "All 3 methods with a value have it raise the resistance, by 32% to 33%.", "in_r²SCAN": {"guest's_neighbours_within_1.25_times_its_shortest_bonds_A": {"Ru": [2.24, 2.32, 2.35, 2.39, 2.43, 2.6, 2.62, 2.65, 2.83]}, "widening_over_the_clean_boundary_A": -0.14, "grains'_slide_from_the_start_A": 0.73, "largest_change_in_a_distance_under_3.5_A_from_the_start_A": 0.52, "guest's_Bader_charge_e": -0.22}, "notes_on_the_results": {"doubts": ["From its start at the searched site the grains slid by 0.7 Å, and neighbours' distances changed by up to 0.5 Å. So the boundary has changed its form, and the added resistance includes that.", "In r²SCAN and PBEsol and LAK this cell or the clean one lacks the second, refined self-consistent run, so their difference is less sure.", "In the transmission's longer slab r²SCAN leaves a force of 0.12 eV/Å on a relaxed atom."]}}], "the_boundary": {"about": "In r²SCAN, for the clean boundary in the periodic bicrystal. A bond joins atoms within 3.24 Å. An atom is disturbed if its neighbours lie, as a root mean square, over a tenth of the shortest bond from their places in either grain.", "lattice_constants_A": [2.704, 2.704, 4.262], "energy_J_m2": 1.886, "excess_volume_A3_per_A2": 0.29, "repeat's_area_A2": 27.6, "the_boundary's_plane_is": "no mirror or glide plane", "disturbed_atoms_per_nm2": 32.7, "net_bonds_missing_per_nm2": 7.3, "shortest_distances_A": {"bicrystal": {"Ru–Ru": 2.43}, "bulk": {"Ru–Ru": 2.64}}}, "structure_at_3.63_guests_per_nm2": {"guest's_place_among_the_atoms_between_counted_from_0": 18, "repeat_in_the_plane_A": [[4.6836, 0.0, 0.0], [-2.3418, 5.8839, 0.0]], "lower_crystal": {"fills_the_heights_below_A": 3.33, "vectors_A": [[4.6836, 0.0, 0.0], [2.3418, 5.8839, 0.0], [2.3418, 0.9321, 0.9794]], "atoms_A": [["Ru", 2.17, 1.529, 5.044], ["Ru", 3.731, -0.015, 6.513]]}, "atoms_between_A": [["Ru", -0.952, 3.073, 3.578], ["Ru", -0.175, 0.601, 4.064], ["Ru", 1.388, 4.007, 4.559], ["Ru", 2.172, 1.538, 5.037], ["Ru", -0.957, 4.944, 5.526], ["Ru", -0.176, 2.465, 6.016], ["Ru", 1.39, 5.878, 6.514], ["Ru", 2.169, 3.395, 7.017], ["Ru", 1.377, 0.916, 7.484], ["Ru", -0.177, 4.324, 7.972], ["Ru", 3.746, 1.864, 8.458], ["Ru", 2.153, 5.259, 8.984], ["Ru", 1.38, 2.789, 9.465], ["Ru", 2.207, 0.296, 9.912], ["Ru", -0.98, 3.71, 10.423], ["Ru", -0.226, 1.287, 10.951], ["Ru", 1.447, 4.598, 11.522], ["Ru", 2.218, 2.11, 11.792], ["P", -1.176, 5.57, 11.973], ["Ru", -0.352, 3.327, 12.99], ["Ru", 2.692, 0.072, 13.571], ["Ru", 1.839, 2.516, 14.147], ["Ru", 2.685, 5.001, 14.39], ["Ru", -0.415, 1.612, 14.988], ["Ru", 0.316, 4.07, 15.465], ["Ru", 1.874, 0.655, 15.975], ["Ru", 2.695, 3.161, 16.476], ["Ru", 1.899, 5.61, 16.918], ["Ru", 0.328, 2.219, 17.445], ["Ru", -0.438, 4.691, 17.941], ["Ru", 2.685, 1.271, 18.407], ["Ru", 1.893, 3.753, 18.902], ["Ru", 0.336, 0.356, 19.392], ["Ru", -0.443, 2.827, 19.89], ["Ru", 0.337, 5.303, 20.382], ["Ru", 1.897, 1.9, 20.868], ["Ru", 2.679, 4.368, 21.351], ["Ru", 4.24, 0.959, 21.839], ["Ru", 0.336, 3.433, 22.332]], "upper_crystal": {"fills_the_heights_above_A": 22.579, "vectors_A": [[-4.6836, 0.0, 0.0], [-2.3418, -5.8839, 0.0], [-2.3418, -0.9321, 0.9794]], "atoms_A": [["Ru", 1.896, -1.198, 17.926], ["Ru", 0.335, 0.346, 19.395]]}}, "run_times": ["r²SCAN relaxation between two leads, in our DFT code (67 atoms): 12 s on one H200.", "r²SCAN relaxation of a bicrystal and its third vector, in our DFT code, 2 runs (156 atoms): 115 to 482 s each on 32 vCPUs (Intel Xeon).", "r²SCAN relaxation between two leads, in our DFT code, 2 runs (67 to 201 atoms): 175 to 1,022 s each on 32 vCPUs (AMD EPYC 9755, Intel Xeon).", "r²SCAN transmission in our DFT code (303 atoms): 447 s on one H100.", "PBEsol transmission in our DFT code (303 atoms): 415 s on one H100.", "LAK transmission in our DFT code (303 atoms): 581 s on one H100.", "r²SCAN transmission in our DFT code, 2 runs (101 atoms): 678 to 775 s each on 32 vCPUs (AMD EPYC).", "PBEsol transmission in our DFT code, 2 runs (101 atoms): 619 to 894 s each on 32 vCPUs (AMD EPYC, Intel Xeon).", "LAK transmission in our DFT code, 2 runs (101 atoms): 980 to 1,634 s each on 32 vCPUs (AMD EPYC, Intel Xeon).", "r²SCAN relaxation of a bicrystal and its third vector, in our DFT code, 2 runs (52 atoms): 75 to 222 s each on 16 vCPUs (Intel Xeon 6975P-C)."]}